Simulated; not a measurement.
{"material": "β-Al₀.₇₅In₀.₅Ga₀.₇₅O₃/β-Al₀.₂₅In₀.₅Ga₁.₂₅O₃ on β-Al₀.₇₅In₀.₅Ga₀.₇₅O₃(001)", "family": "junctions of β-Ga₂O₃'s alloys", "design": {"substrate": "beta-Al0.75In0.5Ga0.75O3", "face": "001", "first": "beta-Al0.75In0.5Ga0.75O3", "second": "beta-Al0.25In0.5Ga1.25O3"}, "junction": "β-Al₀.₇₅In₀.₅Ga₀.₇₅O₃/β-Al₀.₂₅In₀.₅Ga₁.₂₅O₃ on β-Al₀.₇₅In₀.₅Ga₀.₇₅O₃(001)", "structure": "β-gallia", "substrate": "β-Al₀.₇₅In₀.₅Ga₀.₇₅O₃", "face": "(001)", "method": {"program": "dft", "version": "0.2.0 for most permittivities and relaxations of superlattices", "settings": "PAW at 520 eV. Each layer is relaxed in r²SCAN as a strained bulk crystal. Its band edges are those of a dielectric-dependent hybrid, which is PBE0 with its share of exact exchange set once to the inverse of the layer's electronic permittivity in r²SCAN. r²SCAN adds the shifts from a finer k-mesh and from spin–orbit coupling. The potentials at the atoms of an r²SCAN superlattice line up the two layers, whose middles are held while the interfaces relax, and the barriers are the mean of its two interfaces'."}, "check_against_measurements": {"summary": "The barrier for electrons was compared with 10 measured junctions of β-(Al,Ga)₂O₃ on β-Ga₂O₃ (Bhuiyan et al., 2020, 2021 and 2023; Wakabayashi et al., 2018), each a valence offset from photoemission plus measured gaps, with up to 52% Al, which was rounded to eighths. Its mean error was 0.07 eV in a value and 0.12 eV in a change between two junctions, but nine of the ten come from one laboratory and are uncertain by 0.15 to 0.2 eV, and four are on (100), which isn't offered here since its calculated value depends by up to 0.2 eV on where the alloy's cell is cut. The barrier for holes, on which the type of alignment rests, failed its check, and the face's effect, alloys with In or more Al, other substrates and the gaps are unchecked.", "properties": {"barrier for electrons": {"bar": "met", "least_change_taken_as_resolved": "0.2 eV"}}, "failed": {"barrier for holes": "an error in a change of 0.133 eV, against a bar of 0.06 and 0.125 for predicting no change"}}, "warnings": "An alloy is one small ordered cell, the interfaces are undoped, and the atoms don't vibrate. Whether a layer could be grown, or would relax its strain, separate or take another structure, is untested.", "definitions": "The barrier for electrons is the second layer's conduction edge less the first's, and that for holes is the first's valence edge less the second's. Of the four methods, the last is the result, and the only one that the check against measurements speaks of. The substrate only sets the lattice in the plane. Strain is positive under tension, against a lattice that in an alloy is interpolated linearly between calculated ones.", "barriers_from_the_first_layer_into_the_second_eV": {"r²SCAN": {"electrons": -0.176, "holes": -0.007}, "HSE06": {"electrons": -0.143, "holes": -0.017}, "dielectric-dependent hybrid": {"electrons": -0.194, "holes": -0.118}, "that hybrid with spin–orbit coupling": {"electrons": -0.194, "holes": -0.118}}, "calculated_alignment": "straddling (type I)", "layers": [{"material": "β-Al₀.₇₅In₀.₅Ga₀.₇₅O₃", "is_an_ordered_model_of_an_alloy": true, "strains_along_the_cell_vectors_in_the_plane_percent": [0.0, 0.0], "principal_strains_in_the_plane_percent": [-0.0, 0.0], "strain_along_the_growth_percent": 0.46, "mean_bonds_A": {"In–O": 2.142, "Al–O": 1.978, "Al–O in tetrahedra": 1.803, "Ga–O in tetrahedra": 1.842}, "electronic_permittivity_r2scan": 3.53, "share_of_exact_exchange": 0.283, "orbitals_of_the_edges_r2scan": {"valence": {"O 2p": 0.97, "Al 3p": 0.011, "Ga 4p": 0.005}, "conduction": {"O 2s": 0.272, "O 2p": 0.106, "In 5s": 0.237, "In 5p": 0.015, "Al 3s": 0.092, "Al 3p": 0.006, "Ga 4s": 0.267, "Ga 4p": 0.005}}, "gap_eV": {"r²SCAN": 2.828, "HSE06": 3.894, "dielectric-dependent hybrid": 4.94, "that hybrid with spin–orbit coupling": 4.942}, "structure_before_relaxing_A": {"symbols": ["O", "O", "O", "O", "O", "O", "O", "O", "O", "O", "O", "O", "In", "Al", "In", "Al", "Al", "Ga", "Ga", "Ga"], "cell": [[12.45, 0.0, 0.0], [0.0, 3.084, 0.0], [-1.307134, 0.0, 5.694914]], "positions": [[1.910465, 0.0, 0.626441], [8.135465, 1.542, 0.626441], [5.839267, 0.0, 1.463593], [12.064267, 1.542, 1.463593], [9.724932, 0.0, 2.488678], [3.499932, 1.542, 2.488678], [1.417933, 0.0, 3.206237], [7.642933, 1.542, 3.206237], [5.303599, 0.0, 4.231321], [-0.921401, 1.542, 4.231321], [9.232401, 0.0, 5.068474], [3.007401, 1.542, 5.068474], [7.80656, 0.0, 1.788203], [1.58156, 1.542, 1.788203], [3.336306, 0.0, 3.906711], [9.561306, 1.542, 3.906711], [11.061537, 0.0, 1.167457], [4.836537, 1.542, 1.167457], [0.081328, 0.0, 4.527457], [6.306328, 1.542, 4.527457]]}, "structure_after_relaxing_A": {"symbols": ["O", "O", "O", "O", "O", "O", "O", "O", "O", "O", "O", "O", "In", "Al", "In", "Al", "Al", "Ga", "Ga", "Ga"], "cell": [[12.45, 0.0, 0.0], [0.0, 3.084, 0.0], [-1.297388, 0.0, 5.721141]], "positions": [[1.708773, -0.0, 0.618078], [8.243348, 1.542, 0.564816], [5.731296, -0.0, 1.460956], [12.016004, 1.542, 1.434242], [9.932262, 0.0, 2.58618], [3.316132, 1.542, 2.294601], [1.245405, -0.0, 3.086074], [7.85273, 1.542, 3.432049], [5.43486, 0.0, 4.239164], [-0.924081, 1.542, 4.265375], [9.452108, 0.0, 5.168558], [2.894796, 1.542, 5.146222], [7.867238, 0.0, 1.896537], [1.406737, 1.542, 1.709791], [3.311372, -0.0, 3.81626], [9.711632, 1.542, 4.042656], [11.134221, -0.0, 1.209223], [4.762191, 1.542, 1.135268], [0.034375, 0.0, 4.528259], [6.394723, 1.542, 4.577097]]}}, {"material": "β-Al₀.₂₅In₀.₅Ga₁.₂₅O₃", "is_an_ordered_model_of_an_alloy": true, "strains_along_the_cell_vectors_in_the_plane_percent": [-0.89, -1.06], "principal_strains_in_the_plane_percent": [-1.06, -0.89], "strain_along_the_growth_percent": 0.95, "mean_bonds_A": {"In–O": 2.14, "Al–O": 1.967, "Ga–O": 2.018, "Ga–O in tetrahedra": 1.846}, "electronic_permittivity_r2scan": 3.73, "share_of_exact_exchange": 0.268, "orbitals_of_the_edges_r2scan": {"valence": {"O 2p": 0.983, "Ga 3d": 0.01}, "conduction": {"O 2s": 0.291, "O 2p": 0.053, "In 5s": 0.214, "In 5p": 0.007, "Al 3s": 0.04, "Ga 4s": 0.383, "Ga 4p": 0.011}}, "gap_eV": {"r²SCAN": 2.645, "HSE06": 3.734, "dielectric-dependent hybrid": 4.628, "that hybrid with spin–orbit coupling": 4.629}, "structure_before_relaxing_A": {"symbols": ["O", "O", "O", "O", "O", "O", "O", "O", "O", "O", "O", "O", "In", "Al", "In", "Ga", "Ga", "Ga", "Ga", "Ga"], "cell": [[12.45, 0.0, 0.0], [0.0, 3.084, 0.0], [-1.319472, 0.0, 5.775939]], "positions": [[1.909108, 0.0, 0.635353], [8.134108, 1.542, 0.635353], [5.836096, 0.0, 1.484416], [12.061096, 1.542, 1.484416], [9.719541, 0.0, 2.524085], [3.494541, 1.542, 2.524085], [1.410987, 0.0, 3.251853], [7.635987, 1.542, 3.251853], [5.294432, 0.0, 4.291522], [-0.930568, 1.542, 4.291522], [9.22142, 0.0, 5.140585], [2.99642, 1.542, 5.140585], [7.802686, 0.0, 1.813645], [1.577686, 1.542, 1.813645], [3.327842, 0.0, 3.962294], [9.552842, 1.542, 3.962294], [11.059008, 0.0, 1.184067], [4.834008, 1.542, 1.184067], [0.07152, 0.0, 4.591871], [6.29652, 1.542, 4.591871]]}, "structure_after_relaxing_A": {"symbols": ["O", "O", "O", "O", "O", "O", "O", "O", "O", "O", "O", "O", "In", "Al", "In", "Ga", "Ga", "Ga", "Ga", "Ga"], "cell": [[12.45, 0.0, 0.0], [0.0, 3.084, 0.0], [-1.315962, 0.0, 5.796625]], "positions": [[1.766174, -0.0, 0.646017], [8.226682, 1.542, 0.563592], [5.688567, -0.0, 1.461355], [12.094491, 1.542, 1.474461], [9.87134, 0.0, 2.627103], [3.328527, 1.542, 2.343929], [1.270566, -0.0, 3.136731], [7.747345, 1.542, 3.414331], [5.407421, 0.0, 4.31644], [-0.869703, 1.542, 4.349837], [9.35309, 0.0, 5.221973], [2.858417, 1.542, 5.207423], [7.807758, 0.0, 1.894034], [1.46365, 1.542, 1.749809], [3.315259, -0.0, 3.876853], [9.692429, 1.542, 4.06524], [11.124651, 0.0, 1.225905], [4.726615, 1.542, 1.130293], [0.095857, -0.0, 4.61795], [6.371238, 1.542, 4.642973]]}}], "superlattice": {"thicknesses_A": {"β-Al₀.₂₅In₀.₅Ga₁.₂₅O₃": 14.5, "β-Al₀.₇₅In₀.₅Ga₀.₇₅O₃": 14.3}, "atoms_held": [1, 4, 7, 10, 13, 16, 19, 21, 23, 25, 26, 28, 31, 34, 37, 39, 41, 44, 46, 48, 51, 53, 54, 56, 58, 60, 63, 66, 69, 72, 75, 78, 80, 82, 85, 88, 91, 93, 95, 98], "structure_before_relaxing_A": {"symbols": ["O", "O", "O", "O", "O", "O", "O", "O", "O", "O", "O", "O", "O", "O", "O", "O", "O", "O", "O", "O", "O", "O", "O", "O", "O", "O", "O", "O", "O", "O", "In", "In", "In", "Al", "Al", "Al", "In", "In", "Ga", "Ga", "Ga", "Ga", "Ga", "Ga", "Ga", "Ga", "Ga", "Ga", "Ga", "Ga", "O", "O", "O", "O", "O", "O", "O", "O", "O", "O", "O", "O", "O", "O", "O", "O", "O", "O", "O", "O", "O", "O", "O", "O", "O", "O", "O", "O", "O", "O", "In", "In", "Al", "Al", "In", "In", "In", "Al", "Al", "Al", "Al", "Al", "Ga", "Ga", "Ga", "Ga", "Ga", "Ga", "Ga", "Ga"], "cell": [[12.45, 0.0, 0.0], [0.0, 3.084, 0.0], [5.916625, 0.0, 28.794415]], "positions": [[1.766174, 0.0, 0.646017], [12.900212, 0.0, 6.442642], [11.58425, 0.0, 12.239267], [8.226682, 1.542, 0.563592], [6.91072, 1.542, 6.360217], [5.594758, 1.542, 12.156842], [5.688567, 0.0, 1.461355], [4.372605, 0.0, 7.25798], [3.056643, 0.0, 13.054605], [12.094491, 1.542, 1.474461], [10.778529, 1.542, 7.271086], [9.462567, 1.542, 13.067711], [9.87134, 0.0, 2.627103], [8.555378, 0.0, 8.423728], [7.239416, 0.0, 14.220353], [3.328527, 1.542, 2.343929], [2.012565, 1.542, 8.140554], [13.146603, 1.542, 13.937179], [1.270566, 0.0, 3.136731], [12.404604, 0.0, 8.933356], [7.747345, 1.542, 3.414331], [6.431383, 1.542, 9.210956], [5.407421, 0.0, 4.31644], [4.091459, 0.0, 10.113065], [11.580297, 1.542, 4.349837], [10.264335, 1.542, 10.146462], [9.35309, 0.0, 5.221973], [8.037128, 0.0, 11.018598], [2.858417, 1.542, 5.207423], [13.992455, 1.542, 11.004048], [7.807758, 0.0, 1.894034], [6.491796, 0.0, 7.690659], [5.175834, 0.0, 13.487284], [1.46365, 1.542, 1.749809], [12.597688, 1.542, 7.546434], [11.281726, 1.542, 13.343059], [3.315259, 0.0, 3.876853], [1.999297, 0.0, 9.673478], [9.692429, 1.542, 4.06524], [8.376467, 1.542, 9.861865], [11.124651, 0.0, 1.225905], [9.808689, 0.0, 7.02253], [8.492727, 0.0, 12.819155], [4.726615, 1.542, 1.130293], [3.410653, 1.542, 6.926918], [14.544691, 1.542, 12.723543], [12.545857, 0.0, 4.61795], [11.229895, 0.0, 10.414575], [6.371238, 1.542, 4.642973], [5.055276, 1.542, 10.439598], [10.220174, 0.0, 17.970211], [8.922786, 0.0, 23.691352], [4.304749, 1.542, 17.916949], [15.457361, 1.542, 23.63809], [14.242697, 0.0, 18.813089], [12.945309, 0.0, 24.53423], [8.077405, 1.542, 18.786375], [6.780017, 1.542, 24.507516], [5.993663, 0.0, 19.938313], [17.146275, 0.0, 25.659454], [11.827533, 1.542, 19.646734], [10.530145, 1.542, 25.367875], [11.054194, 0.0, 14.717066], [9.756806, 0.0, 20.438207], [8.459418, 0.0, 26.159348], [5.211519, 1.542, 15.063041], [16.364131, 1.542, 20.784182], [15.066743, 1.542, 26.505323], [15.243649, 0.0, 15.870156], [13.946261, 0.0, 21.591297], [12.648873, 0.0, 27.312438], [8.884708, 1.542, 15.896367], [7.58732, 1.542, 21.617508], [6.289932, 1.542, 27.338649], [6.810897, 0.0, 16.79955], [5.513509, 0.0, 22.520691], [16.666121, 0.0, 28.241832], [12.703585, 1.542, 16.777214], [11.406197, 1.542, 22.498355], [10.108809, 1.542, 28.219496], [16.378639, 0.0, 19.24867], [15.081251, 0.0, 24.969811], [9.918138, 1.542, 19.061924], [8.62075, 1.542, 24.783065], [13.120161, 0.0, 15.447252], [11.822773, 0.0, 21.168393], [10.525385, 0.0, 26.889534], [7.070421, 1.542, 15.673648], [5.773033, 1.542, 21.394789], [16.925645, 1.542, 27.11593], [7.195622, 0.0, 18.561356], [5.898234, 0.0, 24.282497], [13.273592, 1.542, 18.487401], [11.976204, 1.542, 24.208542], [9.843164, 0.0, 16.159251], [8.545776, 0.0, 21.880392], [7.248388, 0.0, 27.601533], [3.753512, 1.542, 16.208089], [14.906124, 1.542, 21.92923], [13.608736, 1.542, 27.650371]]}, "structure_after_relaxing_A": {"symbols": ["O", "O", "O", "O", "O", "O", "O", "O", "O", "O", "O", "O", "O", "O", "O", "O", "O", "O", "O", "O", "O", "O", "O", "O", "O", "O", "O", "O", "O", "O", "In", "In", "In", "Al", "Al", "Al", "In", "In", "Ga", "Ga", "Ga", "Ga", "Ga", "Ga", "Ga", "Ga", "Ga", "Ga", "Ga", "Ga", "O", "O", "O", "O", "O", "O", "O", "O", "O", "O", "O", "O", "O", "O", "O", "O", "O", "O", "O", "O", "O", "O", "O", "O", "O", "O", "O", "O", "O", "O", "In", "In", "Al", "Al", "In", "In", "In", "Al", "Al", "Al", "Al", "Al", "Ga", "Ga", "Ga", "Ga", "Ga", "Ga", "Ga", "Ga"], "cell": [[12.45, 0.0, 0.0], [0.0, 3.084, 0.0], [5.916625, 0.0, 28.794415]], "positions": [[1.747929, -0.0, 0.649086], [12.900212, 0.0, 6.442642], [11.586225, 0.0, 12.227627], [8.247945, 1.542, 0.578817], [6.91072, 1.542, 6.360217], [5.599871, 1.542, 12.165394], [5.696191, -0.0, 1.471573], [4.372605, 0.0, 7.25798], [3.085564, 0.0, 13.056693], [12.081735, 1.542, 1.476666], [10.778529, 1.542, 7.271086], [9.458351, 1.542, 13.054437], [9.876557, 0.0, 2.622282], [8.555378, 0.0, 8.423728], [7.247717, -0.0, 14.263103], [3.32409, 1.542, 2.34599], [2.012565, 1.542, 8.140554], [13.15101, 1.542, 13.916866], [1.2685, -0.0, 3.137684], [12.404604, 0.0, 8.933356], [7.749725, 1.542, 3.420114], [6.431383, 1.542, 9.210956], [5.406515, 0.0, 4.315392], [4.091459, 0.0, 10.113065], [11.582173, 1.542, 4.353758], [10.264335, 1.542, 10.146462], [9.35309, 0.0, 5.221973], [8.033793, -0.0, 11.022808], [2.858417, 1.542, 5.207423], [14.007809, 1.542, 11.007309], [7.813493, -0.0, 1.905824], [6.491796, 0.0, 7.690659], [5.208216, 0.0, 13.505194], [1.449491, 1.542, 1.755902], [12.597688, 1.542, 7.546434], [11.278186, 1.542, 13.321477], [3.312858, -0.0, 3.87866], [1.999297, 0.0, 9.673478], [9.698473, 1.542, 4.063135], [8.376467, 1.542, 9.861865], [11.114587, 0.0, 1.195996], [9.808689, 0.0, 7.02253], [8.476495, -0.0, 12.834157], [4.732685, 1.542, 1.148069], [3.410653, 1.542, 6.926918], [14.568904, 1.542, 12.723352], [12.545857, 0.0, 4.61795], [11.226312, 0.0, 10.408348], [6.371238, 1.542, 4.642973], [5.057099, 1.542, 10.44552], [10.215946, 0.0, 17.963089], [8.922786, 0.0, 23.691352], [4.297809, 1.542, 17.915357], [15.457361, 1.542, 23.63809], [14.242697, 0.0, 18.813089], [12.940488, -0.0, 24.534449], [8.077405, 1.542, 18.786375], [6.777963, 1.542, 24.513797], [5.993663, 0.0, 19.938313], [17.1473, 0.0, 25.650686], [11.827533, 1.542, 19.646734], [10.533429, 1.542, 25.373789], [11.080135, 0.0, 14.711205], [9.756806, 0.0, 20.438207], [8.460025, -0.0, 26.168409], [5.196586, 1.542, 15.050121], [16.364131, 1.542, 20.784182], [15.060063, 1.542, 26.486788], [15.246106, 0.0, 15.861102], [13.946261, 0.0, 21.591297], [12.655664, -0.0, 27.325835], [8.880972, 1.542, 15.882768], [7.58732, 1.542, 21.617508], [6.297832, 1.542, 27.362661], [6.797551, -0.0, 16.811116], [5.513509, 0.0, 22.520691], [16.641023, 0.0, 28.171474], [12.712165, 1.542, 16.774595], [11.406197, 1.542, 22.498355], [10.098406, 1.542, 28.225129], [16.378639, 0.0, 19.24867], [15.0676, -0.0, 24.963449], [9.918138, 1.542, 19.061924], [8.621628, 1.542, 24.790364], [13.132215, 0.0, 15.445285], [11.822773, 0.0, 21.168393], [10.530286, -0.0, 26.897682], [7.055221, 1.542, 15.686846], [5.773033, 1.542, 21.394789], [16.937708, 1.542, 27.069259], [7.196845, -0.0, 18.566312], [5.898234, 0.0, 24.282497], [13.274277, 1.542, 18.485979], [11.976204, 1.542, 24.208542], [9.850219, 0.0, 16.143002], [8.545776, 0.0, 21.880392], [7.265172, -0.0, 27.633106], [3.751101, 1.542, 16.204435], [14.906124, 1.542, 21.92923], [13.622379, 1.542, 27.659034]]}}, "run_times": ["r²SCAN relaxation of a strained layer in the DFT code, 2 runs (20 atoms): 32 to 37 s each on 16 vCPUs (AMD EPYC).", "r²SCAN bands and permittivity of a strained layer in the DFT code, 2 runs (20 atoms): 159 to 251 s each on 16 vCPUs (Intel Xeon).", "r²SCAN, HSE06, dielectric-dependent hybrid and spin–orbit levels of a strained layer in the DFT code, 2 runs (20 atoms): 134 to 205 s each on 16 vCPUs (Intel Xeon).", "r²SCAN relaxation of the superlattice (100 atoms): 179 s on 16 vCPUs (Intel Xeon)."]}